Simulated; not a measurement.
{"formula": "Ba2Mg3F10", "space_group": "C2/m", "property": "point defect", "of": {"defect": "Ba on Mg's site", "site": ["Mg", "4i", 0.4262, 0, 0.5456]}, "method": {"name": "HSE06 supercell at one k-point, with the atoms held where r²SCAN left them after a search in PBEsol, and corrected for its size", "program": "VASP 6.6.1, with our DFT code for the band gap and the permittivities, and pydefect 0.10.1 for the correction", "known_error": "This sort of defect wasn't checked systematically, but donors' levels deeper than 0.1 eV were 0.3 eV from measured ones on average, and anion vacancies' 0.5 eV; it binds localised holes less deeply than our study in r²SCAN, by up to 2 eV in the widest gaps."}, "notes": ["An electron that might trap itself beside it wasn't sought. Only the nearest neighbours are listed, so longer bonds may be left out.", "The remaining notes are on the crystal's structure and ground state.", "The gap of a halide in r²SCAN is typically 25 to 35% too narrow, by our tests."], "caution": "Some of these results are doubtful; see the notes after them.", "structure": {"cell": {"a": 18.487, "b": 5.931, "c": 7.783, "beta": 112}, "sites": [["Ba", "4i", 0.1143, 0, 0.7203], ["Ba", "4i", 0.2172, 0, 0.3154], ["Mg", "4g", 0, 0.2465, 0], ["Mg", "4i", 0.3227, 0, 0.984], ["Mg", "4i", 0.4262, 0, 0.5456], ["F", "4e", 0.25, 0.25, 0], ["F", "4h", 0, 0.2805, 0.5], ["F", "4i", 0.0168, 0, 0.1801], ["F", "4i", 0.2634, 0, 0.7195], ["F", "4i", 0.3664, 0, 0.2566], ["F", "4i", 0.4781, 0, 0.8179], ["F", "8j", 0.1107, 0.2473, 0.0263], ["F", "8j", 0.148, 0.262, 0.4736]], "relaxed_in": "r²SCAN", "starting_structure": "a calculated one from the Materials Project"}, "values": {"host_band_gap_eV": 9.49, "stable_charges": [1, 0], "transition_levels": [{"charges": "+1/0", "above_valence_band_eV": 1.29, "below_conduction_band_eV": 8.2}]}, "ground_state": {"method": "r²SCAN", "program": "our DFT code", "energy_above_hull_meV_per_atom": 0, "magnetic_order": "none"}, "notes_on_the_results": {"notes": ["Charges from +2 to −2 were calculated, in a supercell of 60 atoms whose images lie 9.7 Å apart. There, at one mean-value k-point, away from Γ, VASP relaxed 18 defect structures with PBEsol, and then, with r²SCAN, the best at each charge that the defect held. A relaxation stops, often at its first step in the second functional, once it is predicted to gain under 4 meV more in the first or 8 meV in the second, and that gain is counted. One that runs out of steps may have up to 50 meV left. The size correction (after Kumagai and Oba) uses a static permittivity of 8.7 to 11.4 by axis. Of three sites it is on the one that is lowest at a charge of 0, by 0.31 and 0.58 eV in PBEsol. Its other charges were started only there, and on another site its levels may differ.", "VASP then ran HSE06 on four of the defect's structures and on the perfect cell, with the atoms held. Those are the states that were stable in r²SCAN or might become so, and the hybrid hasn't tested any other charge. The valence-band top is the perfect cell's highest level, moved by r²SCAN's step from its k-point to the true top, and the gap of 9.5 eV is HSE06's by our DFT code.", "As the Fermi level rises through the gap, the defect's charge goes from +1 to 0. (+1/0) lies 1.29 eV above the valence-band top and 8.20 eV below the conduction-band bottom. No negative state was found to be stable in the gap (though the crossing (0/−1) lies only 0.17 eV inside the conduction band).", "Counting from the valence-band top, the study from r²SCAN's energies, in the same gap, has (+1/0) at 2.79 eV. That study's energy at a charge of +1 isn't plain r²SCAN's, whose self-interaction tends to spread a carrier. The trapped hole's energy is taken from its orbital, as calculated in the same structure without that carrier.", "At a charge of 0, it has 7 F at 2.38 to 2.90 Å, where Mg had 6 F at 1.93 to 2.10 Å, and lies 0.7 Å off the site, and one F atom has moved 0.9 Å away from the defect's site. At a charge of +1, with one unpaired electron and 93% of the atoms' spin on two F, it has 7 F at 2.38 to 2.84 Å, where Mg had 6 F at 1.93 to 2.10 Å, and lies 0.8 Å off the site, and one F atom has moved 1.1 Å away from the defect's site.", "With self-interaction taken out, the study in r²SCAN traps a hole 2.79 eV from the valence-band top, at a charge of +1. Methods can differ by half an eV or more on such a carrier, even on one structure.", "HSE06 often makes so wide a gap too narrow, by a few tenths of an eV or, in the widest, by over 2 eV, so levels may lie further from one edge or both than is given, and one just inside the true gap may be missed."]}, "run_times": {"this_property": ["Our DFT code, r²SCAN single point (30 atoms, 24 k-points): 8 s on 16 vCPUs (Intel Xeon).", "Our DFT code, HSE06 single point with band energies (30 atoms, 16 k-points, bands at 1 k-point): 2.1 min on 16 vCPUs (AMD EPYC).", "Our DFT code, r²SCAN single point with band energies (30 atoms, 48 k-points, bands at 4 k-points): 13 s on 16 vCPUs (AMD EPYC).", "Our DFT code, r²SCAN DFPT Γ-point phonons, permittivity and Born charges with their ground state (30 atoms, 24 k-points, further k-points of its own for the field's response): 5 s on one H100 GPU.", "pydefect, finite-size charge corrections, 27 runs: 2 to 4 s each on 4 vCPUs, summing to 66 s.", "Its runs, timed or not, include those on the perfect crystal, and the semilocal search for the defect's structures."]}}